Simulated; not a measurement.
{"formula": "Ag4Cu3F10", "space_group": "I4/mmm", "property": "surface energy and work function", "of": {"face": "(0 0 1)", "terminations": ["AgF, with CuF2 at 1.98 Å and AgF at 3.95 Å beneath it as cut", "CuF2, with Ag at 1.71 Å beneath it as cut"]}, "method": {"name": "r²SCAN on a slab", "program": "dft", "known_error": "In our r²SCAN tests on four faces of Fe and Ni, work functions were 0.25 to 1.0 eV too low, and Fe's mean surface energy matched measurement; other magnets' are untested."}, "notes": ["The slab was started in the crystal's magnetic order, and no other was tried at the face.", "The surface stress is rough: in our test on one face of a metal, it went from 0.8 to 1.9 N/m with the mesh and the thickness.", "The moments are sizes, for each element's outermost atoms, however deep those lie. Each is within a sphere whose radius is about 0.4 of its atom's shortest bond, so a change in that bond at the face changes the value by that alone.", "The cut breaks 25.4 Ag–F (2.79 Å) and 6.3 Cu–F (1.93 Å) bonds per nm², for the two new faces together.", "The slab's two sides differ, so its energy and stress are their means, and any pair of numbers is in the order of the terminations.", "The slab is bare and stoichiometric. A learned potential (PET-OMat) chose its cut and starting positions, from which r²SCAN relaxed it, with its middle held. A reconstruction may have been missed, and no other thickness was tried.", "The remaining notes are on the crystal's structure and ground state.", "Without a U, r²SCAN can turn an insulating oxide or halide with moments into a metal.", "r²SCAN can give a metal moments that are too large, or that the real one lacks, and can choose the wrong order."], "caution": "The crystal's structure or ground state is in some doubt; see the notes after the results.", "structure": {"cell": {"a": 3.969, "c": 27.581}, "sites": [["Ag", "4e", 0, 0, 0.2962], ["Ag", "4e", 0, 0, 0.4297], ["Cu", "2a", 0, 0, 0], ["Cu", "4e", 0, 0, 0.1432], ["F", "4c", 0, 0.5, 0], ["F", "4e", 0, 0, 0.0731], ["F", "4e", 0, 0, 0.2137], ["F", "8g", 0, 0.5, 0.1414]], "relaxed_in": "r²SCAN", "starting_structure": "a calculated one from the Alexandria database", "slab": {"atoms": 17, "thickness_A": 13.8, "surface_cell": {"a": 3.97, "b": 3.97, "gamma": 90.0}}}, "values": {"mean_surface_energy_J_per_m2": 0.5, "work_function_eV": [4.9, 5.95], "mean_tensile_surface_stress_averaged_over_directions_N_per_m": 1.5, "outer_atoms_move_out_from_slab_middle_A": [{"F": -0.13, "Ag": -0.35}, {"Cu": 0.07, "F": 0.06}], "moment_within_spheres_of_topmost_atoms_μB": [{"Cu": 0.76}, {"Cu": 0.71}], "their_moment_within_spheres_in_the_crystal_μB": [{"Cu": 0.72}, {"Cu": 0.79}]}, "ground_state": {"method": "r²SCAN", "program": "dft", "energy_above_hull_meV_per_atom": 49, "magnetic_order": "ferromagnetic", "kind_of_order_is_decided_in_this_method": false}, "notes_on_the_results": {"notes": ["Another cut of this face gives 0.45 J/m², as the mean of its two sides.", "Another cut of this face gives 0.47 J/m².", "The remaining notes are on the crystal's structure and ground state.", "The magnetic order is undecided, since the lowest states are too close to rank with confidence.", "The Cu ions lie on a symmetry axis and, by a rough count from the net moment, may have their d level partly filled, and no run started from a Jahn–Teller distortion that alternates from ion to ion. So r²SCAN could have missed a gap that needs such a distortion, or an order of the orbitals or charges."]}, "run_times": {"this_property": ["The learned potential PET-OMat, first guess at the structure, which DFT may not use (17 atoms): 9 s on 4 vCPUs (Intel Xeon).", "The learned potential PET-OMat, screening and relaxations of candidate slabs, 6 runs: from 9 s (at most 96 atoms) to 6.9 min (at most 96 atoms, 10 faces) on 16 vCPUs, summing to 17 min.", "r²SCAN relaxation in a fixed cell, 6 runs (spin-polarised, cell with vacuum): from 15 s (17 atoms, 100 k-points, 4 steps) to 9.7 min (51 atoms, 30 k-points, 8 steps) on 16 vCPUs, summing to 29 min.", "r²SCAN single point, 9 runs (spin-polarised): from 15 s (17 atoms, 196 k-points, cell with vacuum) to 8.1 min (102 atoms, 28 k-points, cell with vacuum) on 16 vCPUs, summing to 24 min.", "Together these used 19 vCPU-hours.", "These runs were for 6 cuts of its faces together."]}}